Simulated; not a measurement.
{"formula": "Pd4AgP", "space_group": "C2/c", "property": "electric field gradients and quadrupole couplings", "method": {"name": "r²SCAN", "program": "dft", "known_error": "In our tests on 74 crystals, 83 quadrupole couplings of various elements lay typically 10% from the measured ones, and within 25% four times in five, though small ones can be far off."}, "notes": ["The gradients are for atoms at rest. Vzz is the tensor's principal value of largest size. A site's number counts its element's sites in the structure's order."], "caution": "Some of these results are doubtful; see the notes after them.", "structure": {"cell": {"a": 13.263, "b": 5.203, "c": 5.682, "beta": 103.39}, "sites": [["Pd", "8f", 0.0893, 0.0857, 0.9378], ["Pd", "8f", 0.1825, 0.3859, 0.617], ["Ag", "4e", 0, 0.4085, 0.25], ["P", "4c", 0.25, 0.25, 0]], "relaxed_in": "r²SCAN", "starting_structure": "a calculated one from the Alexandria database"}, "values": {"sites": {"Pd1": {"Vzz_1e21_V_per_m2": null}, "Pd2": {"Vzz_1e21_V_per_m2": null}, "Ag": {"Vzz_1e21_V_per_m2": 1.59, "asymmetry": 0.66, "Vzz_axis": "at 35° to its shortest bond (to Pd)"}, "P": {"Vzz_1e21_V_per_m2": 2.22, "asymmetry": 0.7}}}, "ground_state": {"method": "r²SCAN", "program": "dft", "energy_above_hull_meV_per_atom": 83, "magnetic_order": "none"}, "notes_on_the_results": {"notes": ["In 10²¹ V/m², Vzz comes out as +6.19 (asymmetry 0.34) at Pd1 and +4.08 (asymmetry 0.83) at Pd2. That isn't given as a value, since it's what is left of large parts that cancel, on which our codes have disagreed.", "By Löwdin's projections, Ag's d orbitals hold 9.87 electrons, and dxy + dx²−y² − (dxz + dyz)/2 − dz² is 0.00, with z along the axis of Vzz. These counts move charge from anions to cations, so they compare only between sites with like neighbours, and to about 0.03 electron. A positive imbalance makes Vzz more positive, but uneven p orbitals, which aren't counted, often outweigh it.", "At P, a coarser mesh of k-points may change the gradient by up to a quarter, or by 0.04 × 10²¹ V/m² where it is small.", "Where the asymmetry is near 1, Vzz's sign and axis say little."]}, "run_times": {"this_property": ["r²SCAN single point with electric field gradients, 2 runs (12 atoms): 18 s (540 k-points) and 40 s (1,056 k-points) on 16 vCPUs.", "r²SCAN single point (12 atoms, 540 k-points): 38 s on 16 vCPUs (Intel Xeon).", "Together these used 26 vCPU-minutes."]}}